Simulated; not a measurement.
{"formula": "La2IrAuC", "space_group": "P4/mmm", "property": "relaxed structure and formation energy", "method": {"name": "r²SCAN", "program": "dft", "known_error": "On alloys and other crystals with few anions or none in our tests, it missed measured formation enthalpies by 0.05 eV per atom and volumes by 1.5% on average. Its competing phases and elements may have used any of our builds. Put on one zero, their energies agreed within 0.13 meV per atom in nine of ten, but about one magnetic run in fifty ended in another state."}, "notes": ["A learned potential took the relaxation's first steps, and DFT finished it. No distortion of lower symmetry was looked for, except any that an order of spins or orbitals brings, so the crystal may be unstable against one.", "The values with spin–orbit coupling rest on a further run, with no atom moved. All the others leave it out.", "The hull is built from a list of measured and predicted phases of these elements, in the same method. Most of those were relaxed by a learned potential and then loosely by DFT, which in a few left the potential's cell as it was.", "In our tests the cohesive energies of 22 transition metals missed by 0.4 eV per atom on average, and a compound carries its elements' errors in proportion.", "The states at the Fermi level are averaged over about 0.1 eV.", "Our list of phases has no other structure of this formula, so none was compared."], "structure": {"cell": {"a": 5.382, "c": 3.853}, "sites": [["La", "2e", 0, 0.5, 0.5], ["Ir", "1a", 0, 0, 0], ["Au", "1c", 0.5, 0.5, 0], ["C", "1b", 0, 0, 0.5]], "relaxed_in": "r²SCAN", "before_relaxation": {"source": "a calculated one from the Alexandria database", "space_group": "P4/mmm", "cell": {"a": 5.378, "c": 3.888}, "sites": [["La", "2e", 0, 0.5, 0.5], ["Ir", "1a", 0, 0, 0], ["Au", "1c", 0.5, 0.5, 0], ["C", "1b", 0, 0, 0.5]]}}, "values": {"formation_energy_eV_per_atom": -0.722, "energy_above_hull_meV_per_atom": 0, "cohesive_energy_eV_per_atom": 5.93, "band_gap_eV": 0.0, "states_at_fermi_level_per_eV_per_atom": 0.41, "unenhanced_sommerfeld_coefficient_mJ_per_K2_per_mol_of_atoms": 0.96, "density_g_per_cm3": 10.1, "volume_Å3_per_atom": 22.33, "magnetic_order": "none", "formation_energy_with_spin_orbit_eV_per_atom": -0.723, "band_gap_with_spin_orbit_eV": 0.0, "states_at_fermi_level_with_spin_orbit_per_eV_per_atom": 0.42, "dimensions_of_bonding": 3, "is_polar": false, "nearest_neighbours_Å": {"Ir–C": 1.93, "La–C": 2.69, "La–Au": 3.31}, "neighbours": {"La": "2 C at 2.69 Å (180° apart), 4 Ir at 3.31 Å, 4 Au at 3.31 Å and 6 La (4 at 3.81 and 2 at 3.85 Å)", "Ir": "2 C at 1.93 Å (180° apart) and 8 La at 3.31 Å", "Au": "8 La at 3.31 Å", "C": "2 Ir at 1.93 Å (180° apart) and 4 La at 2.69 Å [CIr₂La₄ octahedron]"}, "shortest_distances_of_other_pairs_Å": {"Ir–Au": 3.81, "Ir–Ir": 3.85, "Au–Au": 3.85}, "lowest_mixture_of_other_formulas": [{"formula": "La2IrAu", "space_group": "C2/m", "share_of_atoms": 0.6, "formation_energy_eV_per_atom": -0.896, "structure_is_from": "our own calculations"}, {"formula": "LaC4", "space_group": "C2/m", "share_of_atoms": 0.25, "formation_energy_eV_per_atom": -0.221, "structure_is_from": "our own calculations"}, {"formula": "LaAu2", "space_group": "Imma", "share_of_atoms": 0.075, "formation_energy_eV_per_atom": -0.883, "structure_is_from": "the Materials Project"}, {"formula": "LaIr2", "space_group": "Fd-3m", "share_of_atoms": 0.075, "formation_energy_eV_per_atom": -0.781, "structure_is_from": "the Materials Project"}], "energy_above_that_mixture_meV_per_atom": -4}, "notes_on_the_results": {"notes": ["The formation energy is relative to double hcp La, fcc Ir, fcc Au and graphite.", "The relaxed crystal is itself among the listed phases, one from Alexandria.", "No lower state came from starting with parallel spins."]}, "run_times": {"relaxation_and_ground_state": ["The learned potential PET-MAD, first guess at the structure, which DFT may not use (5 atoms): 14 s on 4 vCPUs (Intel Xeon).", "r²SCAN single point, 5 runs (5 atoms): from 6 s (300 k-points, light settings) to 15 s (784 k-points) on 4 vCPUs (AMD EPYC), summing to 49 s.", "r²SCAN relaxation, 2 runs (5 atoms, 4 steps): 12 s (320 k-points) and 24 s (784 k-points) on 4 vCPUs (AMD EPYC).", "r²SCAN single point with band energies (5 atoms, 350 k-points, bands at 198 k-points): 13 s on 4 vCPUs (AMD EPYC).", "r²SCAN single point with density of states (5 atoms, 250 k-points, 2,000-point k-mesh for the density of states): 13 s on 4 vCPUs (AMD EPYC).", "r²SCAN+SOC single point with density of states (5 atoms, 250 k-points, 2,000-point k-mesh for the density of states): 14 s on 16 vCPUs (AMD EPYC).", "Together these used 12 vCPU-minutes."]}}